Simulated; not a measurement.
{"formula": "NaAcBe2H8", "space_group": "P-3", "property": "spin–orbit splittings at the band edges", "method": {"name": "r²SCAN with spin–orbit coupling", "program": "dft", "known_error": "In our tests on 11 semiconductors with no atom heavier than tellurium, r²SCAN's split-off energies were typically 5% under the measured ones (in Carrier and Wei, arXiv:cond-mat/0403409), while its gaps are usually too narrow, and its spin splittings have had only one test against measurement (Sakano et al., arXiv:1205.3005)."}, "notes": ["The bands, and so the gap, were made self-consistent with spin–orbit coupling, with no atom moved.", "The crystal has an inversion, which with time reversal keeps every level twofold, so no band's spins are split.", "The remaining notes are on the crystal's structure and ground state.", "The gap in r²SCAN is typically 20 to 30% too narrow, by our tests.", "With spin–orbit coupling a gap in r²SCAN is usually too narrow, so it needn't be nearer the real one than the gap without."], "structure": {"cell": {"a": 4.667, "c": 7.432}, "sites": [["Na", "1a", 0, 0, 0], ["Ac", "1b", 0, 0, 0.5], ["Be", "2d", "1/3", "2/3", 0.2709], ["H", "2d", "1/3", "2/3", 0.4716], ["H", "6g", 0.0687, 0.3493, 0.2274]], "relaxed_in": "r²SCAN", "starting_structure": "a calculated one from the Alexandria database"}, "values": {"r²SCAN_gap_without_the_coupling_eV": 4.36, "r²SCAN_gap_with_the_coupling_eV": 4.25, "valence_top_at": "Γ", "conduction_bottom_at": "A", "valence_spin_splitting_meV": 0, "valence_spin_splitting_coefficient_α_eV_Å": 0, "conduction_spin_splitting_meV": 0, "conduction_spin_splitting_coefficient_α_eV_Å": 0}, "ground_state": {"method": "r²SCAN", "program": "dft", "energy_above_hull_meV_per_atom": 15, "magnetic_order": "none"}, "notes_on_the_results": {"notes": ["Without the coupling, neither edge is a threefold level that lies clear of the other bands, so no split-off energy is given."]}, "run_times": {"this_property": ["r²SCAN+SOC single point with band energies (12 atoms, 75 k-points, with a search for the band edges over many further k-points): 22 s on 16 vCPUs (AMD EPYC)."]}}